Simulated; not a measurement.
{"formula": "Ag2InAlO4", "space_group": "P-3m1", "property": "quasiparticle band gap", "method": {"name": "G₀W₀ from r²SCAN with the DFT code's correction for the incomplete basis, without phonons or spin–orbit coupling, but for the values that name the coupling", "program": "The DFT code, with the basis correction from", "known_error": "In our tests on 29 compounds of Ag, G₀W₀ from r²SCAN with the basis correction and the self-energy's diagonal alone missed 16 measured band gaps by 0.2 eV on average (by 7% in the median) and by 0.4 at worst, and was too wide in 4 and too narrow in 12. It lay from 0.27 eV below to 0.70 eV above the 13 measured optical gaps, which excitons can lower, and differed from them by 9% in the median. Spin–orbit coupling was included in those tests."}, "notes": ["For the gap with spin–orbit coupling, each band edge is moved as the coupling moves it in r²SCAN.", "Excitons absorb light below this gap: by some tens of meV in a covalent semiconductor, by up to several tenths of an eV in an oxide, and by 1 to 4 eV where molecular ions or separate groups, such as NO₂⁻ or VO₄³⁻, hold them."], "structure": {"cell": {"a": 3.071, "c": 12.557}, "sites": [["Ag", "2d", "1/3", "2/3", 0.2604], ["In", "1a", 0, 0, 0], ["Al", "1b", 0, 0, 0.5], ["O", "2d", "1/3", "2/3", 0.094], ["O", "2d", "1/3", "2/3", 0.4279]], "relaxed_in": "r²SCAN", "starting_structure": "a calculated one from the Open Quantum Materials Database"}, "values": {"band_gap_eV": 2.4, "gap_type": "indirect", "valence_top_at": "M", "conduction_bottom_at": "Γ", "least_direct_gap_eV": 3.2, "least_direct_gap_at": "Γ", "numerical_error_eV": 0.25, "quasiparticle_weight_at_valence_top": 0.76, "quasiparticle_weight_at_conduction_bottom": 0.8, "gap_between_the_same_states_in_r²SCAN_eV": 1.15, "gap_between_the_same_states_with_bare_exchange_eV": 8.8, "band_gap_with_spin_orbit_eV": 2.39, "least_direct_gap_with_spin_orbit_eV": 3.18}, "ground_state": {"method": "r²SCAN", "program": "dft", "energy_above_hull_meV_per_atom": 96, "band_gap_eV": 1.15, "magnetic_order": "none"}, "notes_on_the_results": {"notes": ["On 144 k-points, with the screening and the empty bands cut off at 100 eV, G₀W₀'s gap is an unconverged 2.03 eV between the final edge states. Extrapolating the mesh, from 72 and 144 points, changes that by −0.01 eV. The DFT code's own correction for the incomplete basis, taken from two further runs on that finer mesh, one without it and one with it and with the program's own choice of bands and screening cutoff, changes it by +0.38 eV. The numerical error is about ±0.25 eV, mostly from the basis. The basis's share of that error isn't measured for this crystal, but is taken as 40% of the correction, and at least 0.25 eV.", "G₀W₀ more than doubles r²SCAN's gap, so it depends more than usual on that start. In our tests on 14 such crystals (with an extrapolated basis), a start from HSE06 gave 0.1 to 1.3 eV more, with a median of 0.45.", "The compact d levels of Ag converge very slowly with the basis in GW, so where they form a band edge, the gap rests on the DFT code's correction for that basis, and may be off by a few tenths of an eV.", "Spin–orbit coupling changes r²SCAN's gap by under 0.02 eV.", "As is usual, this G₀W₀ takes only the self-energy's diagonal, and linearises the quasiparticle equation. The weights Z are from the runs without the basis correction.", "The DFT code gives the quasiparticle levels and their correction for the basis, and our own scripts extrapolate them in k-points and interpolate them onto a denser mesh of k-points."]}, "run_times": {"this_property": ["G₀W₀@r²SCAN quasiparticle energies with their ground state (8 atoms, 72 k-points, 272 bands, 100 eV screening cutoff): 21 s on 4 vCPUs (AMD EPYC).", "G₀W₀@r²SCAN quasiparticle energies with their ground state (8 atoms, 144 k-points, 272 bands, 100 eV screening cutoff): 15 s on 16 vCPUs (AMD EPYC).", "r²SCAN single point with band energies, 2 runs (8 atoms, 144 k-points): 6 s (bands at 1 k-point) and 7 s (bands at 25 k-points) on 4 vCPUs (AMD EPYC).", "G₀W₀@r²SCAN quasiparticle energies without the basis correction, with their ground state (8 atoms, 144 k-points, 272 bands, 100 eV screening cutoff): 78 s on 4 vCPUs (Intel Xeon).", "G₀W₀@r²SCAN quasiparticle energies with the basis correction, with their ground state (8 atoms, 144 k-points, 188 bands, 100 eV screening cutoff): 84 s on 4 vCPUs (Intel Xeon).", "r²SCAN+SOC single point with band energies (8 atoms, 144 k-points, with a search for the band edges over many further k-points): 9 s on 16 vCPUs (AMD EPYC).", "Together these used 19 vCPU-minutes."]}}